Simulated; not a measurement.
{"formula": "Sr3Mo2O7", "space_group": "Immm", "property": "a calculation that gave no result", "of": {"calculation": "a vacancy", "settings": {"element": "Mo"}}, "method": {"name": "a vacancy, for the crystal as relaxed in r²SCAN+U (U = 2.7 eV on Mo)", "program": "dft"}, "notes": ["The remaining notes are on the crystal's structure and ground state.", "r²SCAN+U can choose the wrong magnetic order, or give one to a crystal that really has none.", "With a U, an order of the d orbitals can distort a crystal far more than it really does."], "caution": "The crystal's structure or ground state is in some doubt; see the notes after the results.", "structure": {"cell": {"a": 3.899, "b": 4.048, "c": 20.863}, "sites": [["Sr", "2a", 0, 0, 0], ["Sr", "4i", 0, 0, 0.1868], ["Mo", "4i", 0, 0, 0.4016], ["O", "2c", 0.5, 0.5, 0], ["O", "4i", 0, 0, 0.3028], ["O", "4j", 0.5, 0, 0.0974], ["O", "4j", 0.5, 0, 0.4024]], "relaxed_in": "r²SCAN+U (U = 2.7 eV on Mo)", "starting_structure": "a calculated one from the Materials Project"}, "ground_state": {"method": "r²SCAN+U", "program": "dft", "energy_above_hull_meV_per_atom": 19, "magnetic_order": "antiferromagnetic", "kind_of_order_is_decided_in_this_method": false}, "notes_on_the_results": {"notes": ["The calculation didn't finish.", "The remaining notes are on the crystal's structure and ground state.", "The crystal's relaxation began in space group I4/mmm with 12 atoms in the primitive cell, and didn't keep that symmetry.", "Another structure of this formula, one built by analogy in space group P1, lies 18 meV per atom below the crystal.", "The magnetic order is in doubt, since the runs that ranked the orders may have filled the orbitals differently.", "The crystal comes out as a metal with its U, which suits insulators: a U favours moments, and an order of charges or orbitals that would open a gap can be missed."]}, "run_times": {"this_calculation": ["The learned potential PET-OMat, relaxations of a supercell with a vacancy (95 atoms, 1 defect position): 1.9 min on 16 vCPUs (AMD EPYC).", "r²SCAN+U relaxation in a fixed cell, with its SCF unconverged, 2 runs (95 atoms, 18 k-points, spin-polarised): 62 min and 3.8 h (7 steps) on 16 vCPUs (Intel Xeon).", "r²SCAN+U relaxation in a fixed cell, out of memory (95 atoms, 18 k-points, spin-polarised): 8 s on 32 vCPUs (Intel Xeon).", "r²SCAN+U single point, 2 runs (24 atoms, spin-polarised): 17 s (72 k-points) and 73 s (480 k-points) on 16 vCPUs (Intel Xeon).", "Together these used 78 vCPU-hours."]}}